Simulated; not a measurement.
{"property": "XPS core-level shifts at a defect", "host": "α-quartz SiO₂", "formula": "SiO2", "space_group": "P3_221", "defect": "As on a site of Si next to a vacancy of Si", "symbol": "As_Si–v_Si(-3)", "charge": -3, "series": ["Core-level shifts of As in α-quartz SiO₂", "Core-level shifts of the host's atoms around a guest on a site of Si next to a vacancy of Si in α-quartz SiO₂"], "method": "Every value is calculated by DFT, and not measured, in the plane-wave PAW program VASP 6.6.1. The cell has 144 sites, on a lattice from r²SCAN in our DFT code, with one mean-value k-point, a cutoff of 410 eV and the PAW files As_GW, O and Si_GW. The start is the lowest state of this charge in an earlier search of many sites, shapes and spins, in r²SCAN and HSE06. Its relaxation is in the meta-GGA r²SCAN, as a closed shell. That state's bonds, charges and core levels are used to choose at most three atoms, within 5.5 Å of the defect. On that structure, r²SCAN, the screened hybrid HSE06 and the GGA PBEsol give each one's binding energy as the difference of two total energies (ΔSCF), without and with a whole core hole. Its electron leaves the cell, the valence electrons relax, and the atoms and the other core electrons are held. The hole has no spin, and there is no spin–orbit coupling. Such an energy holds a constant of the PAW file, so only its shift is given, from a reference in the same supercell. Our own code aligns each cell with the perfect one by its far atoms' core levels, and takes out the potential of a charged defect's images, as Kumagai and Oba's point charges (Phys. Rev. B 89, 195205) in the crystal's calculated static permittivity. Bader charges are from critic2, with the smooth valence density summed in the whole density's basins, so they can differ from all-electron ones. The warm-ups start from neutral atoms' density, which in a charged cell draws a harmless warning from VASP's mixer (BRMIX).", "definitions": "A positive shift is to a higher binding energy. It's that between two peaks of one sample, with one Fermi level, in the limit of few defects. A defect that moves the Fermi level also moves all the peaks together, which isn't counted. A charged defect's own potential is counted, with no screening by free carriers or by a nearby defect of the other sign. The initial-state part is from the Kohn–Sham core level in the ground state, and the screening part is the rest, which is negative where the electrons screen the hole better than at the reference. The final state is the one that an SCF with a closed shell reached, and there are no satellites, widths or intensities. Few atoms lie beside a dilute defect, so a shift doesn't show that its peak could be seen. A small v is a vacancy.", "lab_check": "This method missed its lab check, whose mark was a mean miss of 25%. On 36 shifts of a host's atom with one or two known bonds changed, r²SCAN's mean miss was 0.63 eV, or 56% of the measured shifts' mean size (59% in HSE06 and 52% in PBEsol). Of the 34 that were measured at 0.3 eV or more, it gave 33 the right sign and 1 almost no shift, but it gave the smaller shift of Si–H in silicon the wrong sign. All are lines of O, C, Si, Ge or As, so no metal's line was checked, and none was measured at a lone defect in a bulk crystal. They are of the same bond at a surface, at an interface or in a film, where its strain, screening and charge differ. Our shift was too large in 13 of the 14 where our defect was charged (mostly O–H), and too small in 15 of the 22 where it was neutral. On 6 shifts between two forms of a guest, mostly in heavily doped or implanted samples, r²SCAN's mean miss was 2.55 eV (89%), with every sign right. Most of that miss is from two shifts in SiO₂ between forms of opposite charge, which it made about 2.5 times too large.", "known_error": "In our tests in r²SCAN, a cell about twice as large moved 35 shifts at 16 charged defects by a mean 0.02 eV (1.5% of their mean size) and at most 0.08, and 12 shifts at 6 neutral ones by a mean 0.04 eV (6%) and at most 0.15, at a deep defect in silicon. A cutoff of 600 eV with harder PAW files for the light elements moved 20 shifts by a mean 0.01 eV (0.7%). Like atoms' core levels in the perfect cells differ by up to 0.04 eV, and mostly by under 0.01, so a shift of under 0.1 eV means little. Searching 61 defects again, with three times the random moves, found a lower state at 7 of their 183 stable charges (4%).", "notes": ["In r²SCAN the core levels of the atoms far from As_Si–v_Si(-3) scatter by 0.28 eV, so its alignment is less sure, and any error in that moves all its shifts alike.", "This PAW file for As freezes the shallow 3d shell that holds the hole, which can put its shifts off, above all beside O or F. ", "In our tests on a few gas molecules, the frozen core of this PAW file for Si made Si 2p shifts about 10% larger than all-electron ΔSCF's in PySCF with bonds to F or Cl, and about 20% with bonds to O."], "lines": [{"line": "As 3d", "atom": "As4", "which": "the defect's own As", "neighbours_in_r²SCAN": "4 O at 1.61 to 1.75 Å", "Bader_charge_in_r²SCAN_e": 2.68, "against": "the line of As_Si(+1) in the same crystal", "note": "With the hole the lowest empty level lies only 0.15 eV in PBEsol above the highest filled one, at this k-point. So some charge may have fallen towards that hole, or another final state may lie close by, and this shift is less sure.", "shift_eV": {"r²SCAN": -4.3, "HSE06": -4.26, "PBEsol": -4.25}, "agreement_between_methods": "The three methods agree on the sign. They span 0.05 eV, or 1% of their mean size.", "parts_in_r²SCAN_eV": {"initial_state": -4.3, "screening": 0.0}, "alignment_and_images_included_in_r²SCAN_eV": -2.71, "reference_sites_in_r²SCAN": [{"neighbours": "4 O at 1.68 Å", "Bader_charge_e": 2.83}]}, {"line": "O 1s", "atom": "O6", "which": "the O whose bonds the defect changes most, or one of several such, which is on or near a site of its own, 1.6 Å from the nearest part of the defect", "neighbours_in_r²SCAN": "1 As at 1.61 Å", "Bader_charge_in_r²SCAN_e": -1.01, "against": "the line of O in the perfect crystal", "note": "With the hole the lowest empty level lies only 0.18 eV in PBEsol above the highest filled one, at this k-point. So some charge may have fallen towards that hole, or another final state may lie close by, and this shift is less sure.", "shift_eV": {"r²SCAN": -3.72, "HSE06": -3.67, "PBEsol": -3.7}, "agreement_between_methods": "The three methods agree on the sign. They span 0.05 eV, or 1% of their mean size.", "parts_in_r²SCAN_eV": {"initial_state": -2.68, "screening": -1.04}, "alignment_and_images_included_in_r²SCAN_eV": -2.07, "reference_sites_in_r²SCAN": [{"neighbours": "2 Si at 1.61 to 1.62 Å", "Bader_charge_e": -1.62}]}, {"line": "Si 2p", "atom": "Si14", "which": "the Si whose bonds the defect changes most, or one of several such, which is on or near a site of its own, 1.8 Å from the nearest part of the defect", "neighbours_in_r²SCAN": "5 O at 1.63 to 1.83 Å", "Bader_charge_in_r²SCAN_e": 3.25, "against": "the line of Si in the perfect crystal", "shift_eV": {"r²SCAN": -2.35, "HSE06": -2.36, "PBEsol": -2.34}, "agreement_between_methods": "The three methods agree on the sign. They span 0.02 eV, or 1% of their mean size.", "parts_in_r²SCAN_eV": {"initial_state": -2.14, "screening": -0.21}, "alignment_and_images_included_in_r²SCAN_eV": -1.98, "reference_sites_in_r²SCAN": [{"neighbours": "4 O at 1.61 to 1.62 Å", "Bader_charge_e": 3.23}]}], "structure_in_r²SCAN": {"shape": "One Si lies between the sites, with 4 O at 1.60 to 1.63 Å. One O lies between the sites, with 2 Si at 1.60 to 1.62 Å. One O lies between the sites, with 2 Si at 1.58 to 1.83 Å. One As lies 0.31 Å from a 4-fold site of Si, with 4 O at 1.61 to 1.75 Å. A 4-fold site of Si is empty, 1.65 Å from the Si, 2.38 Å from the O and 5.07 Å from the O. A 2-fold site of O is empty, 1.70 Å from the Si, 1.04 Å from the O and 3.65 Å from the O. A 2-fold site of O is empty, 2.71 Å from the Si, 1.65 Å from the O and 1.42 Å from the O. A 4-fold site of Si is empty, 2.80 Å from the Si, 2.55 Å from the O and 2.70 Å from the O.", "largest_force_eV_per_Å": 0.03, "nearest_and_most_shifted_atoms": {"columns": "atom, x, y and z (Å from the defect's middle), Bader charge (e), and initial-state shift (eV; As 3d, O 1s and Si 2p) from its own site in the perfect crystal, or for one of the defect's own atoms from its reference", "rows": ["Si1 -0.547 -1.093 -1.244 +3.23 -2.15", "O2 -0.916 0.274 -0.494 -1.61 -2.49", "O3 0.546 2.078 1.046 -1.60 -3.77", "As4 3.081 -0.802 2.727 +2.68 -4.30", "Si5 -0.370 1.775 -0.210 +3.21 -2.75", "O6 2.476 -0.295 1.322 -1.01 -2.68", "O7 0.039 -0.939 -2.741 -1.62 -2.12", "O8 -1.828 -2.075 -1.345 -1.62 -2.08", "O9 0.620 -1.795 -0.354 -1.60 -2.41", "O10 2.685 -2.298 3.482 -1.37 -0.95", "O11 3.120 0.251 4.098 -1.38 -1.02", "O12 4.793 -1.102 2.485 -1.40 -1.03", "O13 -2.538 -0.243 -3.837 -1.56 -5.40", "Si14 0.689 3.161 2.516 +3.25 -2.14", "O15 -0.065 -1.258 2.676 -1.54 -5.55", "O16 -0.375 4.226 1.772 -1.61 -2.62", "O17 0.174 1.942 3.472 -1.61 -2.90", "Si18 -3.985 -0.562 -4.274 +3.18 -3.56", "Si19 -1.534 -0.955 3.041 +3.17 -3.74", "O20 0.811 4.309 3.882 -1.60 -3.29"]}, "references": {"As_Si(+1)": "One As lies on a 4-fold site of Si, with 4 O at 1.68 Å."}, "primitive_cell_Å": ["4.9192 0.0000 0.0000", "-2.4596 4.2602 0.0000", "0.0000 0.0000 5.4160"], "supercell_matrix": [[-2, 1, 0], [-2, -3, 0], [2, 1, 2]], "nearest_image_Å": 13}, "run_times": ["r²SCAN relaxation in VASP, with core levels and a triplet's single point (143 atoms): 992 s on 16 vCPUs (AMD EPYC).", "r²SCAN relaxation of the perfect cell in VASP, with core levels and Bader charges (144 atoms): 271 s on 16 vCPUs (Intel Xeon).", "r²SCAN relaxation in VASP, with core levels, a triplet's single point and Bader charges (144 atoms): 1,133 s on 16 vCPUs (AMD EPYC).", "r²SCAN single point in VASP, and its Bader charges in critic2, 3 runs (143 to 144 atoms): 191 to 231 s each on 16 vCPUs (AMD EPYC, Intel Xeon).", "r²SCAN single points without a core hole and with each, in VASP, from a semilocal warm-up, 4 runs (143 to 144 atoms): 248 to 874 s each on 16 vCPUs (AMD EPYC, Intel Xeon).", "HSE06 single point without a core hole, in VASP, from a semilocal warm-up, 3 runs (143 to 144 atoms): 596 to 927 s each on 16 vCPUs (AMD EPYC).", "HSE06 single point with a core hole, in VASP, from a semilocal warm-up, 6 runs (143 to 144 atoms): 521 to 1,044 s each on 16 vCPUs (AMD EPYC, Intel Xeon).", "PBEsol single points without a core hole and with each, in VASP, from a semilocal warm-up, 4 runs (143 to 144 atoms): 152 to 636 s each on 16 vCPUs (AMD EPYC).", "PBEsol single point without a core hole, in VASP, from a semilocal warm-up (144 atoms): 74 s on 16 vCPUs (Intel Xeon)."]}